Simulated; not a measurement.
{"formula": "Zn(NO3)2", "space_group": "R-3", "property": "Seebeck coefficient against doping and temperature", "of": {"carriers": "holes"}, "method": {"name": "Boltzmann equation at a constant relaxation time, on r²SCAN's bands with spin–orbit coupling", "program": "The DFT code and BoltzTraP2 26.3.1", "known_error": "In our only tests with gaps over 1 eV in r²SCAN, on three oxides and TiCoSb, whose gaps reach 2.2 eV, it fell short of all 14 measured coefficients, typically by a third."}, "notes": ["BoltzTraP2 interpolated the bands from 41 k-points that symmetry leaves distinct, and misses further points near the edges by about 3 meV.", "Each mass is that of one parabolic band with as many holes and the same conductivity or Seebeck coefficient.", "The values without an axis are for grains of all orientations side by side.", "While one sign of carrier conducts, the coefficient depends on how the relaxation time changes with energy, and not on its length. The second set of values has scattering in proportion to the density of states, which in doped crystals missed measurements by more, nearly always falling short, and sometimes had the wrong sign.", "Doping only moves the Fermi level in the static crystal's bands, which is crude at 10²¹ per cm³. Phonon drag and polarons are left out, and whether the crystal can be so doped or so heated isn't calculated.", "The remaining notes are on the crystal's structure and ground state.", "The gap in r²SCAN is typically 20 to 30% too narrow, by our tests."], "caution": "Some of these results are doubtful; see the notes after them.", "structure": {"cell": {"a": 10.478, "c": 12.803}, "sites": [["Zn", "3a", 0, 0, 0], ["Zn", "9e", 0.5, 0, 0], ["N", "6c", 0, 0, 0.335], ["N", "18f", 0.0447, 0.2748, 0.1171], ["O", "18f", 0.0085, 0.8854, 0.6649], ["O", "18f", 0.014, 0.6373, 0.6198], ["O", "18f", 0.0322, 0.6043, 0.1427], ["O", "18f", 0.0685, 0.1692, 0.1146]], "relaxed_in": "r²SCAN", "starting_structure": "a guess, made by putting other elements into another crystal's structure, and relaxing or resizing it with learned potentials"}, "values": {"net_doping_per_cm3": [1e+18, 1e+19, 1e+20, 1e+21], "seebeck_coefficient_microvolt_per_K": {"300 K": [762, 564, 367, 180], "600 K": [817, 618, 420, 220], "900 K": [837, 639, 440, 240]}, "seebeck_coefficient_with_scattering_by_density_of_states_microvolt_per_K": {"300 K": [659, 462, 270, 116], "600 K": [779, 581, 384, 196], "900 K": [830, 632, 434, 240]}, "seebeck_coefficient_by_axis_microvolt_per_K": {"a": {"300 K": [758, 560, 364, 180], "600 K": [817, 618, 420, 221], "900 K": [837, 639, 440, 240]}, "c": {"300 K": [769, 571, 373, 180], "600 K": [816, 618, 420, 220], "900 K": [838, 640, 441, 241]}}, "conductivity_over_relaxation_time_1e18_per_ohm_m_s": {"300 K": [0.0048, 0.048, 0.48, 4.4], "600 K": [0.0033, 0.033, 0.33, 3.1], "900 K": [0.0025, 0.025, 0.25, 2.4]}, "conductivity_over_relaxation_time_by_axis_1e18_per_ohm_m_s": {"a": {"300 K": [0.0046, 0.046, 0.45, 4.1], "600 K": [0.0031, 0.031, 0.31, 2.9], "900 K": [0.0023, 0.023, 0.23, 2.2]}, "c": {"300 K": [0.0053, 0.053, 0.53, 5.0], "600 K": [0.0037, 0.037, 0.37, 3.5], "900 K": [0.0028, 0.028, 0.28, 2.6]}}, "fermi_level_below_the_valence_band_top_eV": {"300 K": [-0.16, -0.1, -0.04, 0.03], "600 K": [-0.39, -0.27, -0.15, -0.02], "900 K": [-0.63, -0.45, -0.27, -0.08]}, "conductivity_mass_in_electron_masses": {"300 K": [5.8, 5.8, 5.9, 6.4], "600 K": [8.5, 8.5, 8.6, 9.1], "900 K": [11, 11, 11, 12]}, "seebeck_mass_in_electron_masses": {"300 K": [8.0, 8.0, 8.1, 8.1], "600 K": [6.1, 6.1, 6.1, 5.7], "900 K": [4.8, 4.8, 4.8, 4.5]}, "highest_power_factor_over_relaxation_time_1e10_W_per_m_K2_s": {"300 K": 14, "600 K": 15, "900 K": 14}, "doping_at_that_power_factor_per_cm3": {"300 K": 1e+21, "600 K": 1e+21, "900 K": 1e+21}, "seebeck_coefficient_at_that_power_factor_microvolt_per_K": {"300 K": 180, "600 K": 220, "900 K": 240}, "gap_of_these_bands_eV": 3.8}, "ground_state": {"method": "r²SCAN", "program": "dft", "energy_above_hull_meV_per_atom": 0, "magnetic_order": "none"}, "notes_on_the_results": {"notes": ["The holes are so heavy that they may hop rather than move in bands, which the calculation assumes.", "The bands have a gap of 3.80 eV, against a gap of 3.80 eV without spin–orbit coupling.", "Within 0.3 eV of their top, the valence bands have maxima at Γ (one valley) and at Γ (one valley, shared by 2 bands, 0.03 eV lower).", "The highest power factor is sought among the dopings of 10¹⁷ to 10²¹ per cm³ that give the coefficient the carriers' own sign, and leave the Fermi level within 0.5 eV of the gap. At 300, 600 and 900 K it is still rising at one of those limits."]}, "run_times": {"this_property": ["r²SCAN+SOC single point with band energies, 2 runs (36 atoms, 3×3×3 k-mesh): 25 s (bands at 20 k-points) and 56 s (bands at 61 k-points) on 16 vCPUs (Intel Xeon).", "BoltzTraP2, band interpolation and Boltzmann transport (36 atoms, 18 bands, 41 irreducible k-points): 6 s on 4 vCPUs (AMD EPYC).", "BoltzTraP2, band interpolation and search for valleys (36 atoms, 18 bands, 41 irreducible k-points): 3 s on 4 vCPUs (AMD EPYC).", "Together these used 22 vCPU-minutes."]}}